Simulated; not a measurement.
{"formula": "MnCoIr6", "space_group": "P4/mmm", "property": "orbital make-up of the electronic states", "method": {"name": "r²SCAN, with Löwdin's projections of the states", "program": "our DFT code", "known_error": "In our tests on 61 crystals, our DFT code and VASP agreed within 0.05 eV on a centre and 1 point on a share nine times in ten, but another choice of orbitals often changes a share by 10 to 60% of itself, and typically moves a centre by 0.1 eV, or by 0.3 for an early metal's d and 0.7 for a metal's p."}, "notes": ["Our DFT code projects the states on free atoms' orbitals, made orthogonal by Löwdin's method, and our own script averages over energy, so counts and shares are approximate.", "A shell's centre is the mean energy of the middle 80% of its filled states, over all its element's atoms, and its marks are the means around their 10% and 90% points. Its count includes its share of the bonds, so a formally empty shell has one too.", "Energies are from the Fermi level, and states are counted down to −12 eV. A shell may have gaps between its marks, so its centre is a mean and needn't be a level. Weight in a distant band can pull a mark far out, and the centre too.", "Densities of states are of both spins, and are converged to about 5%, except beside narrow peaks and in dips. Those at the Fermi level are averaged over about 0.1 eV, so beside a steep edge they take in its tail.", "The rest of the states lies in shells that aren't named, such as most elements' outer s, or in no orbital, as between the atoms. Most metals' empty p shells aren't projected on, so their neighbours' counts and shares take in part of that weight.", "These states are calculated without spin–orbit coupling, which would split Ir 5d.", "The remaining notes are on the crystal's structure and ground state.", "r²SCAN puts the magnetic metals Cr, Fe and Co too low in energy beside many of their compounds, so one that has been made can seem unstable, most of all where that element is among its competing phases.", "r²SCAN can give a metal moments that are too large, or that the real one lacks, and can choose the wrong order."], "structure": {"cell": {"a": 5.383, "c": 3.793}, "sites": [["Mn", "1a", 0, 0, 0], ["Co", "1c", 0.5, 0.5, 0], ["Ir", "2f", 0, 0.5, 0], ["Ir", "4k", 0.2529, 0.2529, 0.5]], "relaxed_in": "r²SCAN", "starting_structure": "a calculated one from the Alexandria database"}, "values": {"filled_shells": {"Mn 3d": {"electrons_per_atom": 5.6, "centre_eV": -3.02, "lower_mark_eV": -5.6, "upper_mark_eV": -0.9}, "Co 3d": {"electrons_per_atom": 7.6, "centre_eV": -2.79, "lower_mark_eV": -5.3, "upper_mark_eV": -0.7}, "Ir 5d": {"electrons_per_atom": 7.9, "centre_eV": -3.62, "lower_mark_eV": -6.4, "upper_mark_eV": -0.8}}, "states_at_the_fermi_level_per_eV_per_atom": 0.83, "mean_states_per_eV_per_atom_in_ranges_from_the_fermi_level": {"−1.5 to 0 eV": 1.11, "−0.3 to 0 eV": 0.89, "0 to 0.3 eV": 0.85, "0 to 1.5 eV": 0.84}, "shares_at_the_fermi_level_percent": {"Ir 5d": 72, "Co 3d": 12, "Mn 3d": 8, "the rest": 8}, "states_at_the_fermi_level_per_eV_per_atom_of_its_element": {"Mn 3d": 0.55, "Co 3d": 0.77, "Ir 5d": 0.8}}, "ground_state": {"method": "r²SCAN", "program": "our DFT code", "energy_above_hull_meV_per_atom": 35, "magnetic_order": "ferrimagnetic"}, "repeats": [{"of": "the analysis of the shells", "report": ["Our own script projected VASP's r²SCAN states of our DFT code's structure on free atoms' orbitals, made orthogonal by Löwdin's method, so counts and shares are approximate.", "Filled states per atom, of the shells that this analysis covers, with their centre, and in brackets their mean energies around the 10% and the 90% mark: Mn 3d, 5.6 electrons at −3.02 eV (−5.59 to −0.94); Co 3d, 7.6 electrons at −2.79 eV (−5.31 to −0.68); Ir 5d, 7.9 electrons at −3.61 eV (−6.38 to −0.79).", "Energies are from the Fermi level, and states are counted down to −12 eV. A shell may have gaps between its marks, and a little weight in a distant band can pull either one far out."]}, {"of": "the analysis of the Fermi level", "report": ["Our own script projected VASP's r²SCAN states of our DFT code's structure on free atoms' orbitals, made orthogonal by Löwdin's method, so counts and shares are approximate.", "States at the Fermi level, per eV and per atom of each element: Mn 3d 0.575, Co 3d 0.802 and Ir 5d 0.833. So the states there are 8% Mn 3d, 12% Co 3d, 72% Ir 5d and 8% in other orbitals.", "All the states, of both spins, per eV and atom: 0.864 at the Fermi level. Below it they average 0.896 over 0.3 eV and 1.111 over 1.5 eV, and above it 0.846 and 0.835.", "Within 1.5 eV of the Fermi level, and averaged over about 0.1 eV, that density is highest (1.31) at −1.05 eV. It is lowest (0.64) at +1.45 eV."]}], "notes_on_the_results": {"notes": ["Within 1.5 eV of the Fermi level the density of states, per eV and atom and averaged over about 0.1 eV, is highest (1.31) at −1.05 eV. Within 1.5 eV of the Fermi level it is lowest (0.64) at +1.45 eV."]}, "run_times": {"this_property": ["Our DFT code, r²SCAN single point with density of states (8 atoms, 441 k-points, 2,448-point k-mesh for the density of states, spin-polarised): 32 s on 16 vCPUs (AMD EPYC)."]}}